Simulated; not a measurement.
{"formula": "TiAsSe4", "space_group": "C2/m", "property": "electric field gradients and quadrupole couplings", "method": {"name": "r²SCAN+rVV10", "program": "dft", "known_error": "In our tests on 74 crystals, 83 quadrupole couplings of various elements lay typically 10% from the measured ones, and within 25% four times in five, though small ones can be far off."}, "notes": ["The gradients are for atoms at rest. Vzz is the tensor's principal value of largest size. A coupling is the size of eQVzz/h, for the isotope's tabulated quadrupole moment Q (Stone, IAEA, INDC(NDS)-0833, 2021). A site's number counts its element's sites in the structure's order."], "caution": "Some of these results are doubtful; see the notes after them.", "structure": {"cell": {"a": 13.733, "b": 3.512, "c": 6.466, "beta": 118.11}, "sites": [["Ti", "2a", 0, 0, 0], ["As", "2d", 0, 0.5, 0.5], ["Se", "4i", 0.1258, 0, 0.4461], ["Se", "4i", 0.3768, 0, 0.0445]], "relaxed_in": "r²SCAN+rVV10", "starting_structure": "a calculated one from the Alexandria database"}, "values": {"sites": {"Ti": {"Vzz_1e21_V_per_m2": -1.55, "asymmetry": 0.49, "isotope": "49Ti", "quadrupole_coupling_size_MHz": 9.24, "highest_NQR_line_MHz": 1.93}, "As": {"Vzz_1e21_V_per_m2": 3.69, "asymmetry": 0.43, "Vzz_axis": "along c", "isotope": "75As", "quadrupole_coupling_size_MHz": 27.7, "highest_NQR_line_MHz": 14.3}, "Se1": {"Vzz_1e21_V_per_m2": -27.1, "asymmetry": 0.25}, "Se2": {"Vzz_1e21_V_per_m2": 17.9, "asymmetry": 0.66}}}, "ground_state": {"method": "r²SCAN+rVV10", "program": "dft", "energy_above_hull_meV_per_atom": 73, "magnetic_order": "none"}, "notes_on_the_results": {"notes": ["By Löwdin's projections, As's p orbital along the axis of Vzz holds 0.90 electrons, and the two across it 0.94 each on average. These counts move charge from anions to cations, so they compare only between sites with like neighbours, and to about 0.03 electron. In our tests an imbalance of under 0.2 electron followed the gradient poorly.", "At Ti, Se1 and Se2, a coarser mesh of k-points may change the gradient by up to a quarter, or by 0.04 × 10²¹ V/m² where it is small."]}, "run_times": {"this_property": ["r²SCAN+rVV10 single point with electric field gradients, 2 runs (6 atoms): 14 s (1,536 k-points) and 32 s (3,000 k-points) on 16 vCPUs (AMD EPYC).", "r²SCAN+rVV10 single point (6 atoms, 648 k-points): 13 s on 16 vCPUs (AMD EPYC).", "Together these used 16 vCPU-minutes."]}}